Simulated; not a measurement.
{"formula": "KBa3US6", "space_group": "R-3c", "property": "relaxed structure and formation energy", "method": {"name": "r²SCAN+rVV10", "program": "dft", "known_error": "On compounds of Pa to Cm in our tests, with or without rVV10, it missed over 50 measured formation enthalpies by 0.07 to 0.08 eV per atom and 147 volumes by 2.2% on average. Its competing phases and elements may have used any of our builds. Put on one zero, their energies agreed within 0.13 meV per atom in nine of ten, but about one magnetic run in fifty ended in another state."}, "notes": ["A learned potential took the relaxation's first steps, and DFT finished it. No distortion of lower symmetry was looked for, except any that an order of spins or orbitals brings, so the crystal may be unstable against one.", "The values with spin–orbit coupling rest on a further run, with no atom moved and the spins started along c. All the others leave it out. With Pa to Cm we haven't tested the coupling's effect on the formation energy against measurement, and it can differ much between functionals and between programs.", "The hull is built from a list of measured and predicted phases of these elements, in the same method. Most of those were relaxed by a learned potential and then loosely by DFT, which in a few left the potential's cell as it was.", "In our tests the cohesive energies of Th to Cm missed by up to 1 eV per atom.", "The formation energy is relative to bcc K, bcc Ba, α-U and orthorhombic S₈.", "Our list of phases has no other structure of this formula, so none was compared.", "A partly filled 5f shell has several states in r²SCAN, and a calculation can end in one that is up to 0.1 eV per atom above the lowest, with another gap and another ranking of the magnetic orders.", "The moments on uranium are the spins alone, without the orbital moment, which opposes the spin and is usually as large or larger. The real moments on uranium, and their order, may be quite different, or they may vanish.", "Uranium has no stable isotope, so this crystal is radioactive.", "With spin–orbit coupling a gap in r²SCAN+rVV10 is usually too narrow, so it needn't be nearer the real one than the gap without.", "r²SCAN+rVV10 can choose the wrong magnetic order, or give one to a crystal that really has none."], "structure": {"cell": {"a": 12.101, "c": 15.059}, "sites": [["K", "6a", 0, 0, 0.25], ["Ba", "18e", 0.368, 0, 0.25], ["U", "6b", 0, 0, 0], ["S", "36f", 0.0269, 0.1901, 0.4003]], "relaxed_in": "r²SCAN+rVV10", "before_relaxation": {"source": "a guess, made by putting other elements into another crystal's structure, and relaxing or resizing it with learned potentials", "space_group": "R-3c", "cell": {"a": 12.171, "c": 15.155}, "sites": [["K", "6a", 0, 0, 0.25], ["Ba", "18e", 0.3688, 0, 0.25], ["U", "6b", 0, 0, 0], ["S", "36f", 0.0283, 0.19, 0.4008]]}}, "values": {"formation_energy_eV_per_atom": -2.162, "energy_above_hull_meV_per_atom": 0, "cohesive_energy_eV_per_atom": 5.08, "band_gap_eV": 1.49, "gap_is_direct": true, "least_direct_gap_eV": 1.49, "density_g_per_cm3": 4.6, "volume_Å3_per_atom": 28.93, "magnetic_order": "antiferromagnetic", "kind_of_order_is_decided_in_this_method": true, "net_moment_μB_per_formula_unit": 0.0, "formation_energy_with_spin_orbit_eV_per_atom": -2.172, "band_gap_with_spin_orbit_eV": 1.25, "dimensions_of_bonding": 3, "is_polar": false, "nearest_neighbours_Å": {"U–S": 2.63, "K–S": 3.13, "Ba–S": 3.23}, "neighbours": {"K": "6 S at 3.13 Å [distorted KS₆ trigonal prism]", "Ba": "8 S at 3.23 to 3.42 Å", "U": "6 S at 2.63 Å [US₆ octahedron]", "S": "1 U at 2.63 Å, 1 K at 3.13 Å and 4 Ba at 3.23 to 3.42 Å"}, "shortest_distances_of_other_pairs_Å": {"K–U": 3.76}, "lowest_mixture_of_other_formulas": [{"formula": "Ba4US6", "space_group": "R-3c", "share_of_atoms": 0.5, "formation_energy_eV_per_atom": -2.307, "structure_is_by_analogy": true}, {"formula": "K3Ba2US6", "space_group": "C2/m", "share_of_atoms": 0.364, "formation_energy_eV_per_atom": -1.922, "structure_is_from": "Alexandria"}, {"formula": "Ba2US6", "space_group": "P4_2/nmc", "share_of_atoms": 0.136, "formation_energy_eV_per_atom": -1.781, "structure_is_from": "the Materials Project"}], "energy_above_that_mixture_meV_per_atom": -66}, "notes_on_the_results": {"notes": ["Through its 8 S, Ba shares faces with 4 Ba and 2 U, edges with 4 Ba, and corners with 4 Ba and 2 U. Through its 6 S, U shares faces with 6 Ba, and corners with 6 Ba. That count leaves out K.", "The relaxed crystal is itself among the listed phases, one built by analogy with a form of Ba₃AgUS₆.", "The spins lie 7.4 Å or more apart and hardly couple, so they would be paramagnetic at all but the lowest temperatures.", "The band gap is direct, at the zone-boundary point k = (0, 0.5, 1). r²SCAN puts the filled 5f levels of uranium too high and the empty ones too low, so the real gap may be much wider than r²SCAN's. Here k is in the reciprocal axes of the conventional cell."]}, "run_times": {"relaxation_and_ground_state": ["The learned potential PET-OMat, first guess at the structure, which DFT may not use (22 atoms): 12 s on 4 vCPUs (AMD EPYC).", "r²SCAN+rVV10 single point, 8 runs (spin-polarised): from 7 s (22 atoms, 3×3×3 k-mesh, light settings) to 18 s (22 atoms, 54 k-points) on 16 vCPUs (AMD EPYC), summing to 1.9 min.", "r²SCAN+rVV10 single point, 2 runs (22 atoms, light settings): 18 s (3×3×3 k-mesh) and 23 s (16 k-points, spin-polarised) on 4 vCPUs (AMD EPYC).", "r²SCAN+rVV10 relaxation (22 atoms, 3×3×3 k-mesh, spin-polarised, 5 steps): 99 s on 16 vCPUs (AMD EPYC).", "r²SCAN+rVV10 single point with band energies, 3 runs (22 atoms, spin-polarised): from 14 s (3×3×3 k-mesh, bands at 12 k-points) to 49 s (54 k-points, bands at 36 k-points) on 16 vCPUs, summing to 87 s.", "r²SCAN+rVV10+SOC single point with band energies, 2 runs (22 atoms, 3×3×3 k-mesh): 33 s (bands at 12 k-points) and 36 s (with a search for the band edges over many further k-points) on 16 vCPUs.", "Together these used 1.7 vCPU-hours."]}}